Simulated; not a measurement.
{"formula": "Li3Fe2GaO6", "space_group": "P-3m1", "property": "orbital make-up of the electronic states", "method": {"name": "r²SCAN+U (U = 2.5 eV on Fe), with Löwdin's projections of the states", "program": "our DFT code", "known_error": "In our tests on eleven compounds of Cr to Ni, VASP's U, which acts on other orbitals than our DFT code's, gave the d states 1 to 9 points more of the valence edge, in one made the lowest empty state another band's, and moved the d states' centre up by up to 0.4 eV and the anion's p down by up to 0.6 in the five where those were compared, while another choice of orbitals often changes a share by 10 to 60% of itself."}, "notes": ["Our DFT code projects the states on free atoms' orbitals, made orthogonal by Löwdin's method, and our own script averages over energy, so counts and shares are approximate.", "A shell's centre is the mean energy of the middle 80% of its filled states, over all its element's atoms, and its marks are the means around their 10% and 90% points. Its count includes its share of the bonds, so a formally empty shell has one too.", "What a shell has below the lowest energy that is counted, as in the 2s bands of N, O and F, is left out, so its count can be short.", "Energies are from the valence-band top, and states are counted down to −12 eV, or −17 for Ga 4s. A shell may have gaps between its marks, so its centre is a mean and needn't be a level. Weight in a distant band can pull a mark far out, and the centre too.", "The U lowers the filled states of the shell that it acts on and raises the empty ones, so these figures depend on its size.", "The shares of the highest filled and the lowest empty state are means over any states that are degenerate with them. Those within 0.3 eV can differ, since a flatter band nearby can outweigh that state.", "The rest of the states lies in shells that aren't named, such as most elements' outer s, or in no orbital, as between the atoms. Most metals' empty p shells aren't projected on, so their neighbours' counts and shares take in part of that weight.", "The remaining notes are on the crystal's structure and ground state.", "In our tests on oxides, the gap in r²SCAN with a U missed measured ones by 0.5 eV on average, and was about as often too wide as too narrow.", "r²SCAN+U can choose the wrong magnetic order, or give one to a crystal that really has none."], "structure": {"cell": {"a": 2.939, "c": 14.483}, "sites": [["Li", "1a", 0, 0, 0], ["Li", "2d", "1/3", "2/3", 0.3347], ["Fe", "2d", "1/3", "2/3", 0.8326], ["Ga", "1b", 0, 0, 0.5], ["O", "2c", 0, 0, 0.2449], ["O", "2d", "1/3", "2/3", 0.09], ["O", "2d", "1/3", "2/3", 0.5738]], "relaxed_in": "r²SCAN+U (U = 2.5 eV on Fe)", "starting_structure": "a calculated one, made by putting other elements into a structure from the Materials Project or the Crystallography Open Database and relaxing it with the learned potential PET-OMat"}, "values": {"filled_shells": {"Fe 3d": {"electrons_per_atom": 5.7, "centre_eV": -5.81, "lower_mark_eV": -7.4, "upper_mark_eV": -2.1}, "Ga 4s": {"electrons_per_atom": 0.5, "centre_eV": -5.97, "lower_mark_eV": -6.5, "upper_mark_eV": -4.7}, "Ga 4p": {"electrons_per_atom": 0.7, "centre_eV": -3.97, "lower_mark_eV": -5.4, "upper_mark_eV": -2.3}, "O 2p": {"electrons_per_atom": 5.2, "centre_eV": -2.82, "lower_mark_eV": -5.5, "upper_mark_eV": -0.9}}, "shares_within_0.3_eV_of_the_valence_band_top_percent": {"O 2p": 80, "Fe 3d": 18, "the rest": 1}, "shares_within_0.3_eV_of_the_conduction_band_bottom_percent": {"Fe 3d": 91, "O 2p": 7, "the rest": 3}, "shares_of_the_highest_filled_state_percent": {"O 2p": 81, "Fe 3d": 18, "the rest": 1}, "shares_of_the_lowest_empty_state_percent": {"Fe 3d": 92, "O 2p": 6, "the rest": 3}}, "ground_state": {"method": "r²SCAN+U", "program": "our DFT code", "energy_above_hull_meV_per_atom": 32, "magnetic_order": "antiferromagnetic"}, "run_times": {"this_property": ["Our DFT code, r²SCAN+U single point with density of states (12 atoms, 300 k-points, 1,936-point k-mesh for the density of states, spin-polarised): 51 s on 16 vCPUs (Intel Xeon)."]}}